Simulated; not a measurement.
{"formula": "CaCr2As2", "space_group": "I4/mmm", "property": "magnetic moments under pressure", "method": {"name": "r²SCAN, from cells of slightly less and more volume with the shape and atoms relaxed, at 0 K", "program": "dft", "known_error": "In our tests of r²SCAN on three strongly magnetic metals, the net moment's fall with pressure was within 12% of the measured one in two of them, but three times too small in YFe₂, and in 29 crystals whose d ln m/d ln V was 1 or more, another meta-GGA found no magnetic order in half, and typically differed by a factor of two in the rest."}, "notes": ["r²SCAN can give V, Cr or Mn moments that are too large, or that the real metal lacks, and may then make it far too soft. In one test, on ten metals in which a third or more of the atoms were of those elements and had at least 1 μB, three bulk moduli were 24 to 43% below the measured ones, and the rest within 18%.", "The remaining notes are on the crystal's structure and ground state.", "r²SCAN puts the magnetic metals Cr, Fe and Co too low in energy beside many of their compounds, so one that has been made can seem unstable, most of all where that element is among its competing phases.", "r²SCAN can give a metal moments that are too large, or that the real one lacks, and can choose the wrong order.", "r²SCAN's large moments on Cr made several metals' volumes over 5% too large in our tests."], "values": {"log_moment_slope_with_log_volume": 0.53, "hydrostatic_bulk_modulus_GPa": 61.4}, "structure": {"cell": {"a": 4.016, "c": 12.034}, "sites": [["Ca", "2a", 0, 0, 0], ["Cr", "4d", 0, 0.5, 0.25], ["As", "4e", 0, 0, 0.3748]], "relaxed_in": "r²SCAN", "starting_structure": "a calculated one from the Open Quantum Materials Database"}, "ground_state": {"method": "r²SCAN", "program": "dft", "energy_above_hull_meV_per_atom": 36, "magnetic_order": "antiferromagnetic"}, "notes_on_the_results": {"notes": ["With 2% less and more volume (steps of 0.02 in ln V), and the shape and atoms relaxed, in the same magnetic order, the pressure changes by +1.28 and −1.17 GPa, which is a bulk modulus of 61.4 GPa. Each 1% of volume changes a by 0.29% and c by 0.42%.", "The integral of the spin density's size, which is 1.48 μB per atom, changes by −1.09% when squeezed and by +1.02% when stretched, so d ln m/d ln V is 0.53."]}, "run_times": {"this_property": ["r²SCAN relaxation in a fixed cell, 5 runs (10 atoms, 432 k-points, spin-polarised): from 11 s (2 steps) to 20 s (3 steps) on 16 vCPUs, summing to 76 s."]}}